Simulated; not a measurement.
{"formula": "Ba3Co10O17", "space_group": "R-3m", "property": "pair of antisites", "of": {"defect": "Ba and Co on each other's sites", "charge": 0}, "method": {"name": "r²SCAN+U (U = 2.3 eV on Co) supercell, relaxed in a fixed cell", "program": "dft", "known_error": "It wasn't checked against measurement; in our tests larger cells changed it by up to 0.52 eV, and may change it by more where the two atoms aren't neighbours or leave their sites."}, "notes": ["An element's sites are numbered in the order in which the structure lists them.", "The remaining notes are on the crystal's structure and ground state.", "r²SCAN+U can choose the wrong magnetic order, or give one to a crystal that really has none."], "caution": "Some of these results are doubtful; see the notes after them.", "values": {"energy_to_exchange_two_nearby_atoms_eV": null}, "structure": {"cell": {"a": 5.683, "c": 35.786}, "sites": [["Ba", "3a", 0, 0, 0], ["Ba", "6c", 0, 0, 0.3995], ["Co", "3b", 0, 0, 0.5], ["Co", "6c", 0, 0, 0.0878], ["Co", "6c", 0, 0, 0.2317], ["Co", "6c", 0, 0, 0.3045], ["Co", "9d", 0.5, 0, 0.5], ["O", "6c", 0, 0, 0.1404], ["O", "9e", 0.5, 0, 0], ["O", "18h", 0.153, 0.847, 0.1971], ["O", "18h", 0.1518, 0.8482, 0.7347]], "relaxed_in": "r²SCAN+U (U = 2.3 eV on Co)", "starting_structure": "a measured one from the Crystallography Open Database"}, "ground_state": {"method": "r²SCAN+U", "program": "dft", "energy_above_hull_meV_per_atom": 43, "magnetic_order": "ferromagnetic", "kind_of_order_is_decided_in_this_method": false}, "notes_on_the_results": {"notes": ["Those differ slightly, which adds to the error of any difference between the runs, and can by itself fail a check.", "Its energy isn't settled. The supercell's run with both atoms back on their own sites didn't finish, so it isn't known how much the crystal itself gains by distorting. A pair that lies 1.16 eV above the cheapest fails a check. Its run on the final, finer k-points didn't finish, which leaves only its energy on the relaxation's. One Ba lies 5.7 Å away, about as far as the supercell reaches, yet its bond to one O, which is 4.2 Å from the defect, goes from 2.91 to 3.30 Å. So the distortion may be that of the defect and its copies together, and a lone one's may differ. In a supercell of 90 atoms that repeats every 9.8 Å, the calculation gave 4.35 eV for the exchange of Ba1–Co4 (3.44 Å). The cell's net moment changed by +2.20 μB. A lone swap's energy in this crystal may be very different, so nothing here counts as a value. A learned potential (PET-OMat) gave DFT its first guess. Ba2–Co2 (3.37 Å) and another Ba2–Co2 (3.37 Å) don't count, since on relaxing one of the two atoms goes back to its own site.", "The remaining notes are on the crystal's structure and ground state.", "The magnetic order is undecided, since a search that included doubled cells couldn't be completed, and an order in one may lie lower.", "The ground state's Fermi level lies about 1.5 eV below a gap of about 0.3 eV, with 3 holes between them for every 30 atoms.", "The crystal comes out as a metal with its U, which suits insulators: a U favours moments, and an order of charges or orbitals that would open a gap can be missed."]}, "run_times": {"this_property": ["The learned potential PET-OMat, relaxations of a supercell with an antisite pair, 2 runs (90 atoms): 2.2 min (3 defect positions) and 2.5 min (11 defect positions) on 16 vCPUs (AMD EPYC).", "r²SCAN+U relaxation in a fixed cell, 8 runs (90 atoms, 18 k-points, spin-polarised): from 17 min (10 steps) to 56 min (35 steps) on 16 vCPUs, summing to 4.2 h.", "r²SCAN+U single point, with its SCF unconverged, 2 runs (90 atoms, 18 k-points, spin-polarised): 39 to 43 min each on 16 vCPUs (AMD EPYC).", "r²SCAN+U single point, with its SCF unconverged, 4 runs (90 atoms, 168 k-points, spin-polarised): 3.1 to 6.3 h each on 32 vCPUs (Intel Xeon), summing to 18 h.", "r²SCAN+U single point, 2 runs (90 atoms, 18 k-points, spin-polarised): 86 min to 2.6 h each on 32 vCPUs (Intel Xeon).", "r²SCAN+U single point, 6 runs (spin-polarised): from 32 s (30 atoms, 54 k-points) to 17 min (90 atoms, 18 k-points) on 16 vCPUs, summing to 58 min.", "r²SCAN+U single point (90 atoms, 168 k-points, spin-polarised): 53 min on 32 vCPUs (AMD EPYC).", "r²SCAN+U single point, out of memory, 2 runs (90 atoms, 168 k-points, spin-polarised): 34 to 49 s each on 32 vCPUs (Intel Xeon).", "r²SCAN+U relaxation in a fixed cell, with its SCF unconverged, 2 runs (90 atoms, 18 k-points, spin-polarised): 46 to 69 min each on 16 vCPUs (AMD EPYC).", "r²SCAN+U relaxation in a fixed cell, out of memory (90 atoms, 18 k-points, spin-polarised): 8 s on 32 vCPUs (Intel Xeon).", "Together these used 883 vCPU-hours.", "Its runs, timed or not, include those on the perfect crystal."]}}